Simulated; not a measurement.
{"formula": "LiTl4F5", "space_group": "I4/m", "property": "electric field gradients and quadrupole couplings", "method": {"name": "r²SCAN", "program": "dft", "known_error": "In our tests on 74 crystals, 83 quadrupole couplings of various elements lay typically 10% from the measured ones, and within 25% four times in five, though small ones can be far off."}, "notes": ["The gradients are for atoms at rest. Vzz is the tensor's principal value of largest size. A coupling is the size of eQVzz/h, for the isotope's tabulated quadrupole moment Q (Stone, IAEA, INDC(NDS)-0833, 2021). A site's number counts its element's sites in the structure's order.", "Spin–orbit coupling is left out, which can move the gradients at and beside Tl. In our tests it moved some heavy elements' by next to nothing, and Bi's in Bi₂Se₃ by over half.", "We haven't compared a gradient at Tl with measurement, so the known error doesn't cover it.", "The remaining notes are on the crystal's structure and ground state.", "Without spin–orbit coupling, the gap in r²SCAN of a halide of Tl or Pb is typically about 10% too narrow.", "With spin–orbit coupling a gap in r²SCAN is usually too narrow, so it needn't be nearer the real one than the gap without."], "structure": {"cell": {"a": 9.671, "c": 3.894}, "sites": [["Li", "2a", 0, 0, 0], ["Tl", "8h", 0.2304, 0.4394, 0], ["F", "2b", 0, 0, 0.5], ["F", "8h", 0.1381, 0.1668, 0]], "relaxed_in": "r²SCAN", "starting_structure": "a calculated one from the Alexandria database"}, "values": {"sites": {"Li": {"Vzz_1e21_V_per_m2": -0.068, "asymmetry": 0.0, "Vzz_axis": "along c (towards a neighbouring F)", "isotope": "7Li", "quadrupole_coupling_size_MHz": 0.066, "highest_NQR_line_MHz": 0.033}, "Tl": {"Vzz_1e21_V_per_m2": 6.44, "asymmetry": 0.68}, "F1": {"Vzz_1e21_V_per_m2": -2.07, "asymmetry": 0.0}, "F2": {"Vzz_1e21_V_per_m2": 1.76, "asymmetry": 0.78}}}, "ground_state": {"method": "r²SCAN", "program": "dft", "energy_above_hull_meV_per_atom": 11, "magnetic_order": "none"}, "run_times": {"this_property": ["r²SCAN single point with electric field gradients (10 atoms, 320 k-points): 14 s on 4 vCPUs (Intel Xeon)."]}}